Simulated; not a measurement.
{"formula": "Y2CoAs", "space_group": "Amm2", "property": "Bader charges", "method": {"name": "r²SCAN, with Bader's analysis of the density", "program": "our DFT code", "known_error": "In our tests on over 100 crystals, our DFT code's and VASP's mean charges of an element differed by 0.01 e in the median, and by about 0.3 e at most, in perchlorates, where our DFT code's match a calculation with all the electrons."}, "notes": ["Sites are numbered by element in the order of the structure's list, and are given only where an element's atoms differ by 0.05 e or more.", "A Bader charge is not an oxidation state: in a salt it's usually smaller, and in an alloy it also counts how the atoms share the space.", "Our own script averages the atoms' charges, and gives any maximum of the density on a bond between two like atoms of a non-metal or metalloid to those atoms.", "Electrons between the atoms, as in an electride, count as an atom's unless the density has a maximum there.", "The remaining notes are on the crystal's structure and ground state.", "r²SCAN puts the magnetic metals Cr, Fe and Co too low in energy beside many of their compounds, so one that has been made can seem unstable, most of all where that element is among its competing phases.", "r²SCAN can give a metal moments that are too large, or that the real one lacks, and can choose the wrong order."], "caution": "The crystal's structure or ground state is in some doubt; see the notes after the results.", "values": {"mean_charges_e": {"Y": 1.56, "Co": -1.36, "As": -1.77}, "charges_of_unlike_sites_e": {"Y1": 1.6, "Y2": 1.53}, "mean_basin_volumes_Å3": {"Y": 16.7, "Co": 25.0, "As": 28.2}}, "structure": {"cell": {"a": 4.09, "b": 3.946, "c": 10.733}, "sites": [["Y", "2a", 0, 0, 0], ["Y", "2b", 0.5, 0, 0.281], ["Co", "2a", 0, 0, 0.723], ["As", "2b", 0.5, 0, 0.5689]], "relaxed_in": "r²SCAN", "starting_structure": "a calculated one from the Alexandria database"}, "ground_state": {"method": "r²SCAN", "program": "our DFT code", "energy_above_hull_meV_per_atom": 97, "magnetic_order": "antiferromagnetic"}, "notes_on_the_results": {"notes": ["The remaining notes are on the crystal's structure and ground state.", "In its magnetic order, a distortion shifts atoms by up to 0.02 Å, which is averaged out in the structure that is given."]}, "run_times": {"this_property": ["Our DFT code, r²SCAN single point with Bader charges (16 atoms, 640 k-points, spin-polarised): 5.2 min on 16 vCPUs (Intel Xeon)."]}}